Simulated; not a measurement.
{"formula": "Ag4AuBi", "space_group": "Pmma", "property": "relaxed structure and formation energy", "method": {"name": "r²SCAN", "program": "our DFT code", "known_error": "On alloys and other crystals with few anions or none in our tests, it missed measured formation enthalpies by 0.05 eV per atom and volumes by 1.5% on average. Its competing phases and elements may have used any of our builds. Put on one zero, their energies agreed within 0.13 meV per atom in nine of ten, but about one magnetic run in fifty ended in another state."}, "notes": ["A learned potential took the relaxation's first steps, and DFT finished it. No distortion of lower symmetry was looked for, except any that an order of spins or orbitals brings, so the crystal may be unstable against one.", "The values with spin–orbit coupling rest on a further run, with no atom moved. All the others leave it out. In our tests on six compounds, our DFT code and VASP differed by 0.01 eV per atom on average in the coupling's effect on the formation energy.", "The hull is built from a list of measured and predicted phases of these elements, in the same method. Most of those were relaxed by a learned potential and then loosely by DFT, which in a few left the potential's cell as it was.", "In our tests the cohesive energies of 22 transition metals missed by 0.4 eV per atom on average, and a compound carries its elements' errors in proportion.", "Without spin–orbit coupling, which lowers free atoms of Tl, Pb, Bi and Po, the cohesive energy is too high.", "The states at the Fermi level are averaged over about 0.1 eV.", "A label such as Ag1 counts that element's sites, in the structure's order.", "The formation energy is relative to fcc Ag, fcc Au and rhombohedral Bi.", "Our list of phases has no other structure of this formula, so none was compared."], "values": {"formation_energy_eV_per_atom": 0.058, "energy_above_hull_meV_per_atom": 99, "cohesive_energy_eV_per_atom": 2.81, "band_gap_eV": 0.0, "states_at_fermi_level_per_eV_per_atom": 0.25, "unenhanced_sommerfeld_coefficient_mJ_per_K2_per_mol_of_atoms": 0.58, "density_g_per_cm3": 11.4, "volume_Å3_per_atom": 20.32, "magnetic_order": "none", "formation_energy_with_spin_orbit_eV_per_atom": 0.073, "band_gap_with_spin_orbit_eV": 0.0, "states_at_fermi_level_with_spin_orbit_per_eV_per_atom": 0.26, "dimensions_of_bonding": 3, "is_polar": false, "nearest_neighbours_Å": {"Ag–Au": 2.77, "Au–Bi": 2.85, "Ag–Ag": 2.91}, "neighbours": {"Ag1": "2 Au at 2.77 Å, 8 Ag (4 at 2.91 and 4 at 3.04 Å) and 2 Bi at 3.15 Å [cuboctahedron]", "Ag2": "8 Ag (4 at 2.91, 2 at 2.92 and 2 at 2.96 Å), 2 Au at 2.97 Å and 2 Bi at 3.15 Å [cuboctahedron]", "Ag3": "2 Au at 2.80 Å, 5 Ag at 2.92 to 3.04 Å and 2 Bi at 3.04 Å", "Au": "8 Ag (2 at 2.77, 4 at 2.80 and 2 at 2.97 Å) and 1 Bi at 2.85 Å", "Bi": "1 Au at 2.85 Å and 8 Ag (4 at 3.04 and 4 at 3.15 Å)"}, "lowest_mixture_of_other_formulas": [{"formula": "Ag3Au", "space_group": "Pm-3m", "share_of_atoms": 0.533, "formation_energy_eV_per_atom": -0.059, "structure_is_from": "the Materials Project"}, {"formula": "Ag8Au", "space_group": "I4/mmm", "share_of_atoms": 0.3, "formation_energy_eV_per_atom": -0.03, "structure_is_from": "Alexandria"}, {"formula": "Bi", "share_of_atoms": 0.167}], "energy_above_that_mixture_meV_per_atom": 99}, "structure": {"cell": {"a": 7.915, "b": 4.259, "c": 7.235}, "sites": [["Ag", "2a", 0, 0, 0], ["Ag", "2f", 0.25, 0.5, 0.0186], ["Ag", "4j", 0.0218, 0.5, 0.7014], ["Au", "2e", 0.25, 0, 0.7323], ["Bi", "2e", 0.25, 0, 0.3386]], "relaxed_in": "r²SCAN", "before_relaxation": {"source": "a calculated one from the Alexandria database", "space_group": "Pmma", "cell": {"a": 8.272, "b": 4.172, "c": 7.288}, "sites": [["Ag", "2a", 0, 0, 0], ["Ag", "2f", 0.25, 0.5, 0.0232], ["Ag", "4j", 0.0198, 0.5, 0.7009], ["Au", "2e", 0.25, 0, 0.7387], ["Bi", "2e", 0.25, 0, 0.3462]]}}, "notes_on_the_results": {"notes": ["No lower state came from starting with parallel or opposed spins.", "Its electrons could fill whole bands, but these overlap the next by at least 1.85 eV."]}, "run_times": {"relaxation_and_ground_state": ["The learned potential PET-MAD, first guess at the structure, which DFT may not use (12 atoms): 19 s on 4 vCPUs (Intel Xeon).", "Our DFT code, r²SCAN single point, 7 runs (12 atoms): from 23 s (144 k-points, light settings) to 63 s (144 k-points, spin-polarised, light settings) on 4 vCPUs (Intel Xeon), summing to 4.8 min.", "Our DFT code, r²SCAN single point, 4 runs (24 atoms, 72 k-points, spin-polarised, light settings): 22 to 60 s each on 16 vCPUs (Intel Xeon), summing to 2.6 min.", "Our DFT code, r²SCAN relaxation (12 atoms, 168 k-points, 8 steps): 21 s on 16 vCPUs (Intel Xeon).", "Our DFT code, r²SCAN single point with band energies (12 atoms, 200 k-points, bands at 186 k-points): 20 s on 16 vCPUs (Intel Xeon).", "Our DFT code, r²SCAN single point with density of states (12 atoms, 108 k-points, 864-point k-mesh for the density of states): 19 s on 16 vCPUs (Intel Xeon).", "Our DFT code, r²SCAN+SOC single point with density of states (12 atoms, 108 k-points, 864-point k-mesh for the density of states): 79 s on 16 vCPUs (Intel Xeon).", "Together these used 1.7 vCPU-hours."]}}